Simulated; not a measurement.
{"formula": "WO3", "space_group": "Pnma", "property": "refractive index and optical absorption", "method": {"name": "r²SCAN by independent particles, moved to HSE06's gap, without excitons, local fields, phonons or spin–orbit coupling", "program": "dft", "known_error": "In our tests on 54 crystals with direct gaps over 1.2 eV, it missed the refractive index measured below the gap by 3% on average, while Abbe numbers were about a quarter too high, and absorption near the edge was often only half the measured."}, "notes": ["If p, d or f levels of W form a band edge, spin–orbit coupling mixes them, which can brighten a weak or forbidden transition, though not one that parity forbids.", "The onsets share the error of HSE06's gap. In our tests on 25 oxides of early transition metals to which it gave 2 to 4 eV, HSE06 missed the measured gap, mostly an edge of absorption, by 0.4 eV on average, and was usually too wide.", "The remaining notes are on the crystal's structure and ground state.", "The gap in r²SCAN is typically 20 to 30% too narrow, by our tests.", "With spin–orbit coupling a gap in r²SCAN is usually too narrow, so it needn't be nearer the real one than the gap without."], "caution": "Some of these results are doubtful; see the notes after them.", "values": {"refractive_index_at_long_wavelengths": 2.62, "electronic_permittivity": 6.86, "refractive_index_at_589_nm": 2.93, "refractive_index_at_589_nm_by_polarisation": {"along a": 2.95, "along b": 2.92, "along c": 2.91}, "birefringence_at_long_wavelengths": 0.026, "birefringence_at_589_nm": 0.034, "abbe_number": null, "onset_of_direct_absorption_at_1_per_μm_eV": 2.47, "onset_above_band_gap_eV": 0.38, "onset_of_direct_absorption_at_10_per_μm_eV": 2.95, "direct_absorption_at_589_nm_per_μm": 0, "efficiency_of_an_ideal_solar_cell_0.5_μm_thick_by_direct_absorption_percent": 11.6}, "measured": ["Measured on WO3 (P21/c): electronic permittivity 5 (300 K).", "Measured on WO3 (P21/c): refractive index 2.5 (single crystal, 298 K, mean of principal indices, modified Chaulnes method).", "Measured on WO3 (P21/c): refractive index 2.3.", "Measured on WO3 (P21/c): size of the birefringence 0.42 (single crystal, 298 K, maximum birefringence, modified Chaulnes method)."], "structure": {"cell": {"a": 5.334, "b": 7.464, "c": 5.241}, "sites": [["W", "4a", 0, 0, 0], ["O", "4c", 0.0076, 0.25, 0.0678], ["O", "8d", 0.2207, 0.0341, 0.7195]], "relaxed_in": "r²SCAN", "starting_structure": "a calculated one from the Materials Project"}, "ground_state": {"method": "r²SCAN", "program": "dft", "energy_above_hull_meV_per_atom": 40, "magnetic_order": "none"}, "notes_on_the_results": {"notes": ["Every transition is moved up by 0.79 eV, which makes the least direct gap 2.10 eV, as in HSE06. That is also its band gap, to within 0.02 eV.", "The transition across r²SCAN's least direct gap, at Γ, is forbidden or nearly so: its Kane energy 2|p|²/m is under 0.01 eV. The first transition at that point whose mean Kane energy is 1 eV or more lies 0.82 eV higher.", "Direct absorption that is under 1 per μm, but can still matter in a thick piece, begins at the least direct gap of 2.10 eV.", "The polarisations' onsets lie close together: their spread, from where one reaches 1 per μm to where all do, is 0.03 eV.", "Up to 9 eV, the mean ε₂, smoothed, has peaks of 9.0 at 3.3 eV and 8.2 at 6.1 eV.", "The mean index rises by 0.3714 from 656 to 486 nm, for an Abbe number of 5.2, which doesn't count, since the crystal absorbs at or near those wavelengths.", "Sunlight (AM1.5G) offers 12.8 mA/cm² above the band gap of 2.09 eV, of which a film 500 nm thick on a mirror, with no reflection at its front, absorbs 7.1. With only the radiative loss of a perfect absorber with that gap, a film's efficiency would be 11.6%.", "Spin–orbit coupling, which is left out, narrows the least direct gap by 0.14 eV, and may move the onsets by as much.", "The remaining notes are on the crystal's structure and ground state.", "The crystal lies 40 meV per atom above another structure of this formula, a measured one (COD 2106293) in space group P-1."]}, "run_times": {"this_property": ["HSE06 single point with band energies, 2 runs (16 atoms, 90 k-points): 26 s (bands at 1 k-point) and 34 s (bands at 8 k-points) on 16 vCPUs (AMD EPYC).", "r²SCAN single point with independent-particle optics, 2 runs (16 atoms, 90 k-points): 15 s (1 k-point for the optics, 41 empty bands) and 4.1 min (67 empty bands) on 4 vCPUs (AMD EPYC).", "Together these used 33 vCPU-minutes."]}}